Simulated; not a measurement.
{"formula": "Na2AgCeBr6", "space_group": "C2", "property": "Bader charges", "method": {"name": "r²SCAN+U (U = 1 eV on Ce), with Bader's analysis of the density", "program": "our DFT code", "known_error": "In our tests on over 100 crystals, our DFT code's and VASP's mean charges of an element differed by 0.01 e in the median, and by about 0.3 e at most, in perchlorates, where our DFT code's match a calculation with all the electrons."}, "notes": ["A Bader charge is not an oxidation state: in a salt it's usually smaller, and in an alloy it also counts how the atoms share the space.", "Our own script averages the atoms' charges, and gives any maximum of the density on a bond between two like atoms of a non-metal or metalloid to those atoms.", "The remaining notes are on the crystal's structure and ground state.", "In our tests on UO₂, CeO₂ and CeF₃, the gap in r²SCAN+U was about 1 to 3 eV too narrow (against the measured gaps in Chen and Kaltsoyannis, J. Phys. Chem. C 126, 11426, 2022; Lukens et al., Chemical Science, 2023; and Itoh et al., Journal of Luminescence, 2009).", "r²SCAN+U can choose the wrong magnetic order, or give one to a crystal that really has none."], "caution": "The crystal's structure or ground state is in some doubt; see the notes after the results.", "structure": {"cell": {"a": 7.485, "b": 12.823, "c": 6.969, "beta": 110.56}, "sites": [["Na", "2a", 0, 0, 0], ["Na", "2a", 0, 0.3332, 0], ["Ag", "2b", 0, 0.8311, 0.5], ["Ce", "2a", 0, 0.662, 0], ["Br", "4c", 0.2332, 0.8294, 0.2542], ["Br", "4c", 0.25, 0.4974, 0.2442], ["Br", "4c", 0.2531, 0.1704, 0.2447]], "relaxed_in": "r²SCAN+U (U = 1 eV on Ce)", "starting_structure": "a calculated one, made by putting other elements into a structure from the Materials Project or the Crystallography Open Database and relaxing it with the learned potential PET-OMat"}, "values": {"mean_charges_e": {"Na": 0.88, "Ag": 0.55, "Ce": 1.99, "Br": -0.72}, "mean_basin_volumes_Å3": {"Na": 9.7, "Ag": 20.8, "Ce": 21.0, "Br": 41.0}}, "ground_state": {"method": "r²SCAN+U", "program": "our DFT code", "energy_above_hull_meV_per_atom": 25, "magnetic_order": "ferromagnetic", "kind_of_order_is_decided_in_this_method": false}, "notes_on_the_results": {"notes": ["The remaining notes are on the crystal's structure and ground state.", "The magnetic order is undecided, since the lowest states are too close to rank with confidence."]}, "run_times": {"this_property": ["Our DFT code, r²SCAN+U single point with Bader charges (10 atoms, 160 k-points, spin-polarised): 36 s on 16 vCPUs (AMD EPYC)."]}}